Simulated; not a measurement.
{"formula": "VFeSb", "space_group": "F-43m", "property": "Bader charges", "method": {"name": "r²SCAN, with Bader's analysis of the density", "program": "our DFT code", "known_error": "In our tests on over 100 crystals, our DFT code's and VASP's mean charges of an element differed by 0.01 e in the median, and by about 0.3 e at most, in perchlorates, where our DFT code's match a calculation with all the electrons."}, "notes": ["A Bader charge is not an oxidation state: in a salt it's usually smaller, and in an alloy it also counts how the atoms share the space.", "Our own script averages the atoms' charges, and gives any maximum of the density on a bond between two like atoms of a non-metal or metalloid to those atoms.", "Electrons between the atoms, as in an electride, count as an atom's unless the density has a maximum there.", "The values leave out spin–orbit coupling.", "The remaining notes are on the crystal's structure and ground state.", "r²SCAN puts the magnetic metals Cr, Fe and Co too low in energy beside many of their compounds, so one that has been made can seem unstable, most of all where that element is among its competing phases.", "r²SCAN can give a metal moments that are too large, or that the real one lacks, and can choose the wrong order.", "r²SCAN's large moments on V made several metals' volumes over 5% too large in our tests."], "caution": "The crystal's structure or ground state is in some doubt; see the notes after the results.", "values": {"mean_charges_e": {"V": 1.0, "Fe": -0.51, "Sb": -0.48}, "mean_basin_volumes_Å3": {"V": 11.9, "Fe": 14.4, "Sb": 23.9}}, "structure": {"cell": {"a": 5.856}, "sites": [["V", "4a", 0, 0, 0], ["Fe", "4c", 0.25, 0.25, 0.25], ["Sb", "4b", 0.5, 0.5, 0.5]], "relaxed_in": "r²SCAN", "starting_structure": "a calculated one from the Materials Project"}, "ground_state": {"method": "r²SCAN", "program": "our DFT code", "energy_above_hull_meV_per_atom": 66, "magnetic_order": "ferrimagnetic"}, "notes_on_the_results": {"notes": ["The remaining notes are on the crystal's structure and ground state.", "Learned potentials relaxed some other structures of this formula and put them higher, and DFT didn't calculate them, so one may still be lower."]}, "run_times": {"this_property": ["Our DFT code, r²SCAN single point with Bader charges (3 atoms, 16×16×16 k-mesh, spin-polarised): 51 s on 4 vCPUs (AMD EPYC)."]}}